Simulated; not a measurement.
{"formula": "RbNaAu2Se2", "space_group": "Amm2", "property": "relaxed structure and formation energy", "method": {"name": "r²SCAN+rVV10", "program": "our DFT code"}, "notes": ["A learned potential took the relaxation's first steps, and DFT finished it. No distortion of lower symmetry was looked for, except any that an order of spins or orbitals brings, so the crystal may be unstable against one.", "The values with spin–orbit coupling rest on a further run, with no atom moved. All the others leave it out. In our tests on six compounds, our DFT code and VASP differed by 0.01 eV per atom on average in the coupling's effect on the formation energy.", "The hull is built from a list of measured and predicted phases of these elements, in the same method. Most of those were relaxed by a learned potential and then loosely by DFT, which in a few left the potential's cell as it was.", "In our tests the cohesive energies of 22 transition metals missed by 0.4 eV per atom on average, and a compound carries its elements' errors in proportion.", "A label such as Se1 counts that element's sites, in the structure's order.", "The formation energy is relative to bcc Rb, bcc Na, fcc Au and trigonal Se.", "Our list of phases has no other structure of this formula, so none was compared.", "The gap in r²SCAN+rVV10 is typically 20 to 30% too narrow, by our tests.", "With spin–orbit coupling a gap in r²SCAN+rVV10 is usually too narrow, so it needn't be nearer the real one than the gap without."], "values": {"formation_energy_eV_per_atom": -0.708, "energy_above_hull_meV_per_atom": 50, "cohesive_energy_eV_per_atom": 3.21, "band_gap_eV": 1.86, "gap_is_direct": false, "least_direct_gap_eV": 2.29, "density_g_per_cm3": 6.38, "volume_Å3_per_atom": 28.63, "magnetic_order": "none", "formation_energy_with_spin_orbit_eV_per_atom": -0.694, "band_gap_with_spin_orbit_eV": 1.74, "least_direct_gap_with_spin_orbit_eV": 2.17, "dimensions_of_bonding": 3, "is_polar": true, "nearest_neighbours_Å": {"Au–Se": 2.43, "Na–Au": 3.03, "Rb–Se": 3.3}, "neighbours": {"Rb": "5 Se (2 at 3.30, 1 at 3.40 and 2 at 3.48 Å) [RbSe₅ square pyramid]", "Na": "2 Au at 3.03 Å and 4 Se (2 at 3.16 and 2 at 3.20 Å)", "Au": "2 Se at 2.43 and 2.46 Å (176° apart), 1 Au at 3.03 Å and 1 Na at 3.03 Å", "Se1": "2 Au at 2.46 Å (76° apart), 2 Na at 3.20 Å and 3 Rb (2 at 3.30 and 1 at 3.40 Å)", "Se2": "2 Au at 2.43 Å (84° apart), 2 Na at 3.16 Å and 2 Rb at 3.48 Å"}, "shortest_distances_of_other_pairs_Å": {"Rb–Au": 3.65}, "lowest_mixture_of_other_formulas": [{"formula": "Na3AuSe2", "space_group": "R-3c", "share_of_atoms": 0.333, "formation_energy_eV_per_atom": -0.998, "structure_is_by_analogy": true}, {"formula": "RbAuSe", "space_group": "Cmcm", "share_of_atoms": 0.333, "formation_energy_eV_per_atom": -0.816, "structure_is_from": "the Materials Project"}, {"formula": "RbAuSe2", "space_group": "P4/mbm", "share_of_atoms": 0.222, "formation_energy_eV_per_atom": -0.691, "structure_is_by_analogy": true}, {"formula": "Au", "share_of_atoms": 0.111}], "energy_above_that_mixture_meV_per_atom": 50}, "structure": {"cell": {"a": 6.272, "b": 6.328, "c": 8.655}, "sites": [["Rb", "2a", 0, 0, 0], ["Na", "2b", 0.5, 0, 0.32], ["Au", "4c", 0.2417, 0, 0.6163], ["Se", "2a", 0, 0, 0.3923], ["Se", "2b", 0.5, 0, 0.8252]], "relaxed_in": "r²SCAN+rVV10", "before_relaxation": {"source": "a calculated one from the Open Quantum Materials Database", "space_group": "Amm2", "cell": {"a": 6.759, "b": 6.438, "c": 8.65}, "sites": [["Rb", "2a", 0, 0, 0], ["Na", "2b", 0.5, 0, 0.3209], ["Au", "4c", 0.248, 0, 0.616], ["Se", "2a", 0, 0, 0.4062], ["Se", "2b", 0.5, 0, 0.8198]]}}, "notes_on_the_results": {"notes": ["Through its 4 Se, Na shares corners with 4 Na (Na–Se–Na 157 to 178°). That count leaves out Rb and Au.", "No moments survive from a start with parallel spins.", "The band gap is indirect, from the zone-boundary point k = (0, 0, 1) to a point near k = (0, 0, 0.11). The least direct gap lies at a point near k = (0, 0, 0.22). Here k is in the reciprocal axes of the conventional cell."], "on_the_method": {"known_error": "On compounds with a large volume per atom in our tests, it missed measured formation enthalpies by 0.06 eV per atom and volumes by 1.7% on average. Its competing phases and elements may have used any of our builds. Put on one zero, their energies agreed within 0.13 meV per atom in nine of ten, but about one magnetic run in fifty ended in another state."}}, "run_times": {"relaxation_and_ground_state": ["The learned potential PET-MAD, first guess at the structure, which DFT may not use (6 atoms): 15 s on 4 vCPUs (Intel Xeon).", "Our DFT code, r²SCAN+rVV10 single point, 3 runs (6 atoms): from 13 s (48 k-points) to 24 s (216 k-points) on 4 vCPUs (Intel Xeon), summing to 54 s.", "Our DFT code, r²SCAN+rVV10 relaxation (6 atoms, 60 k-points, 6 steps): 20 s on 4 vCPUs (Intel Xeon).", "Our DFT code, r²SCAN+rVV10 single point with band energies, 4 runs (6 atoms, 60 k-points): from 8 s (bands at 10 k-points) to 20 s (bands at 76 k-points) on 4 vCPUs (Intel Xeon), summing to 49 s.", "Our DFT code, r²SCAN+rVV10+SOC single point with band energies, 2 runs (6 atoms, 48 k-points): 8 s (bands at 13 k-points) and 23 s (with a search for the band edges over many further k-points) on 16 vCPUs (Intel Xeon).", "Together these used 17 vCPU-minutes."]}}